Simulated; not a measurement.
{"formula": "La3Mg4Ge4", "space_group": "Immm", "property": "Bader charges", "method": {"name": "r²SCAN, with Bader's analysis of the density", "program": "our DFT code", "known_error": "In our tests on over 100 crystals, our DFT code's and VASP's mean charges of an element differed by 0.01 e in the median, and by about 0.3 e at most, in perchlorates, where our DFT code's match a calculation with all the electrons."}, "notes": ["Sites are numbered by element in the order of the structure's list, and are given only where an element's atoms differ by 0.05 e or more.", "A Bader charge is not an oxidation state: in a salt it's usually smaller, and in an alloy it also counts how the atoms share the space.", "Our own script averages the atoms' charges, and gives any maximum of the density on a bond between two like atoms of a non-metal or metalloid to those atoms.", "Electrons between the atoms, as in an electride, count as an atom's unless the density has a maximum there."], "caution": "The crystal's structure or ground state is in some doubt; see the notes after the results.", "structure": {"cell": {"a": 4.301, "b": 8.298, "c": 14.761}, "sites": [["La", "2a", 0, 0, 0], ["La", "4j", 0.5, 0, 0.3955], ["Mg", "8l", 0, 0.3125, 0.324], ["Ge", "4h", 0, 0.2254, 0.5], ["Ge", "4i", 0, 0, 0.2318]], "relaxed_in": "r²SCAN", "starting_structure": "a calculated one from the Alexandria database"}, "values": {"mean_charges_e": {"La": 1.35, "Mg": 1.47, "Ge": -2.48}, "charges_of_unlike_sites_e": {"La1": 1.49, "La2": 1.28, "Ge1": -2.11, "Ge2": -2.85}, "mean_basin_volumes_Å3": {"La": 24.3, "Mg": 7.6, "Ge": 40.0}}, "ground_state": {"method": "r²SCAN", "program": "our DFT code", "energy_above_hull_meV_per_atom": 34, "magnetic_order": "ferromagnetic", "kind_of_order_is_decided_in_this_method": false}, "notes_on_the_results": {"notes": ["The remaining notes are on the crystal's structure and ground state.", "The magnetic order is undecided, since a rougher run with opposed spins, which are slight within the atomic spheres, ended near or below parallel spins and wasn't followed up. DFT often gives a metal weak moments that the real one lacks, so this one's may not be real."]}, "run_times": {"this_property": ["Our DFT code, r²SCAN single point with Bader charges (11 atoms, 384 k-points, spin-polarised): 51 s on 16 vCPUs (AMD EPYC)."]}}